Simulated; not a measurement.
{"formula": "EuNi2V2O8", "space_group": "R-3", "property": "magnetic ground state among collinear orders", "method": {"name": "r²SCAN+U (U = 2.4 eV on Ni and 1 eV on V)", "program": "dft", "known_error": "On oxides and halides with a U in our tests, it told rightly whether a magnet has a net moment or is an antiferromagnet in 158 of 184, missed measured ordered moments by 0.3 μB on average, and gave an order to 10 of 11 that really have none. Its competing phases and elements may have used any of our builds. Put on one zero, their energies agreed within 0.13 meV per atom in nine of ten, but about one magnetic run in fifty ended in another state."}, "notes": ["The moments are spins alone, and a site's is that within a sphere whose radius is about 0.4 of its atom's shortest bond.", "r²SCAN can make the volume of a compound of divalent Eu 5% too small.", "r²SCAN puts europium's filled 4f states too high, so the real gap may be much wider than r²SCAN's."], "caution": "Some of these results are doubtful; see the notes after them.", "values": {"magnetic_order": "ferrimagnetic", "kind_of_order_is_decided_in_this_method": false, "net_moment_μB_per_formula_unit": 7.0, "magnetisation_T": 0.54, "site_moments_μB": {"Eu": 6.79, "Ni": [1.68, -1.68], "V": 0.05}, "list_of_orders": [{"order": "the ground state's order (spins opposed in all of the Ni–Ni pairs at 2.89 Å, all at 7.25 Å and half of the Eu–Ni pairs at 3.63 Å)", "energy_meV_per_magnetic_atom": -18.3}, {"order": "spins opposed in all of the Ni–Ni pairs at 2.89 Å, none at 7.25 Å and none of the Eu–Ni pairs at 3.63 Å", "energy_meV_per_magnetic_atom": -17.8}, {"order": "spins opposed in 2/3 of the Ni–Ni pairs at 2.89 Å, none at 7.25 Å and all of the Eu–Ni pairs at 3.63 Å", "energy_meV_per_magnetic_atom": -12.1}, {"order": "Eu opposed to Ni (spins opposed in none of the Ni–Ni pairs at 2.89 Å, none at 7.25 Å and all of the Eu–Ni pairs at 3.63 Å)", "energy_meV_per_magnetic_atom": -5.7}, {"order": "parallel spins", "energy_meV_per_magnetic_atom": 0}]}, "structure": {"cell": {"a": 4.989, "c": 21.195}, "sites": [["Eu", "3a", 0, 0, 0], ["Ni", "6c", 0, 0, 0.1711], ["V", "6c", 0, 0, 0.4196], ["O", "6c", 0, 0, 0.3414], ["O", "18f", 0.009, 0.3243, 0.1103]], "relaxed_in": "r²SCAN+U (U = 2.4 eV on Ni and 1 eV on V)", "starting_structure": "a calculated one from the Open Quantum Materials Database"}, "ground_state": {"method": "r²SCAN+U", "program": "dft", "energy_above_hull_meV_per_atom": 56}, "notes_on_the_results": {"notes": ["By their coarse meshes of k-points, the list's energies can be several meV off.", "The magnetic order is undecided, since the lowest states are too close to rank with confidence. One of them has opposed spins and no net moment, and the values are for another. Ni spins are opposed in all of the Ni–Ni pairs at 2.89 Å.", "This is the lowest state found from 16 collinear starts. The list's distances and energies, per Eu or Ni atom, are from rougher runs with fewer k-points, on the structure relaxed from parallel spins. With the two compared states relaxed and with the full k-points, this state lies 18.4 meV per Eu or Ni atom below parallel spins. The list leaves out further states, from −7.8 up.", "The starting structure's symmetry leaves electrons in a partly filled degenerate level, so strains that split it were tried too, and led to this state. Parallel spins weren't found with the same distortion, so the small difference between the two may hold more than a coupling of the spins.", "The electrons with a U may settle in several states, and this is the lowest that a search found in this cell."]}}